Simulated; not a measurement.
{"formula": "Ca2YMgO", "space_group": "P4/mmm", "property": "orbital make-up of the electronic states", "method": {"name": "r²SCAN, with Löwdin's projections of the states", "program": "our DFT code", "known_error": "In our tests on 61 crystals, our DFT code and VASP agreed within 0.05 eV on a centre and 1 point on a share nine times in ten, but another choice of orbitals often changes a share by 10 to 60% of itself, and typically moves a centre by 0.1 eV, or by 0.3 for an early metal's d and 0.7 for a metal's p."}, "notes": ["Our DFT code projects the states on free atoms' orbitals, made orthogonal by Löwdin's method, and our own script averages over energy, so counts and shares are approximate.", "A shell's centre is the mean energy of the middle 80% of its filled states, over all its element's atoms, and its marks are the means around their 10% and 90% points. Its count includes its share of the bonds, so a formally empty shell has one too.", "What a shell has below the lowest energy that is counted, as in the 2s bands of N, O and F, is left out, so its count can be short.", "Energies are from the Fermi level, and states are counted down to −12 eV. A shell may have gaps between its marks, so its centre is a mean and needn't be a level. Weight in a distant band can pull a mark far out, and the centre too.", "Densities of states are of both spins, and are converged to about 5%, except beside narrow peaks and in dips. Those at the Fermi level are averaged over about 0.1 eV, so beside a steep edge they take in its tail.", "The rest of the states lies in shells that aren't named, such as most elements' outer s, or in no orbital, as between the atoms. Most metals' empty p shells aren't projected on, so their neighbours' counts and shares take in part of that weight.", "The empty d shell of Ca is projected on for the shares, and not for the counts.", "The d shells of Ca and Y are wide enough to take in part of the neighbours' states, so their weight in the filled states and at the Fermi level can be too high."], "values": {"filled_shells": {"Y 4d": {"electrons_per_atom": 2.2, "centre_eV": -1.69, "lower_mark_eV": -5.6, "upper_mark_eV": -0.2}, "O 2p": {"electrons_per_atom": 5.2, "centre_eV": -5.45, "lower_mark_eV": -6.1, "upper_mark_eV": -4.7}}, "states_at_the_fermi_level_per_eV_per_atom": 0.39, "mean_states_per_eV_per_atom_in_ranges_from_the_fermi_level": {"−1.5 to 0 eV": 0.56, "−0.3 to 0 eV": 0.73, "0 to 0.3 eV": 0.36, "0 to 1.5 eV": 0.65}, "shares_at_the_fermi_level_percent": {"Ca 3d": 44, "Y 4d": 32, "O 2p": 1, "the rest": 24}, "states_at_the_fermi_level_per_eV_per_atom_of_its_element": {"Ca 3d": 0.43, "Y 4d": 0.62, "O 2p": 0.013}}, "structure": {"cell": {"a": 5.107, "c": 4.628}, "sites": [["Ca", "2e", 0, 0.5, 0.5], ["Y", "1a", 0, 0, 0], ["Mg", "1c", 0.5, 0.5, 0], ["O", "1b", 0, 0, 0.5]], "relaxed_in": "r²SCAN", "starting_structure": "a calculated one from the Alexandria database"}, "ground_state": {"method": "r²SCAN", "program": "our DFT code", "energy_above_hull_meV_per_atom": 89, "magnetic_order": "none"}, "notes_on_the_results": {"notes": ["Within 1.5 eV of the Fermi level the density of states, per eV and atom and averaged over about 0.1 eV, is highest (0.92) at +1.05 eV. Within 1.5 eV of the Fermi level it is lowest (0.35) at +0.15 eV."]}, "run_times": {"this_property": ["Our DFT code, r²SCAN single point with density of states, 2 runs (5 atoms, 392 k-points, 2,366-point k-mesh for the density of states): 23 s each on 4 vCPUs (AMD EPYC).", "Of these, the runs added for the analysis of the shells (methods run: r²SCAN) used 92 vCPU-seconds.", "Of these, the runs added for the analysis of the Fermi level (methods run: r²SCAN) used 92 vCPU-seconds.", "A calculation may also rest on runs that weren't added for it."]}}